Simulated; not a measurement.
{"formula": "LaPdGa6", "space_group": "P4/mmm", "property": "surface energy and work function", "of": {"face": "(1 0 0)", "terminations": ["LaPdGa2, with 4 Ga at 2.19 Å beneath it as cut", "4 Ga, with LaPdGa2 at 2.19 Å beneath it as cut"]}, "method": {"name": "r²SCAN on a slab", "program": "dft", "known_error": "In our r²SCAN tests, work functions were 0.2 eV too low on average and up to 0.7 (37 faces of 16 crystals), and five elements' mean surface energies within 21% of measurement; compounds' are untested."}, "notes": ["The surface stress is rough: in our test on one face of a metal, it went from 0.8 to 1.9 N/m with the mesh and the thickness.", "The cut breaks 17.3 Ga–Ga (2.60 to 3.10 Å), 17.3 La–Ga (3.33 to 3.40 Å) and 5.8 Pd–Ga (2.57 Å) bonds per nm², for the two new faces together.", "The slab's two sides differ, so its energy and stress are their means, and any pair of numbers is in the order of the terminations.", "The slab is bare and stoichiometric. A learned potential (PET-OMat) chose its cut and starting positions, from which r²SCAN relaxed it, with its middle held. A reconstruction may have been missed, and no other thickness was tried."], "structure": {"cell": {"a": 4.386, "c": 7.888}, "sites": [["La", "1a", 0, 0, 0], ["Pd", "1b", 0, 0, 0.5], ["Ga", "2h", 0.5, 0.5, 0.1536], ["Ga", "4i", 0, 0.5, 0.3298]], "relaxed_in": "r²SCAN", "starting_structure": "a calculated one from the Materials Project", "slab": {"atoms": 24, "thickness_A": 13.2, "surface_cell": {"a": 4.39, "b": 7.89, "gamma": 90.0}}}, "values": {"mean_surface_energy_J_per_m2": 0.92, "work_function_eV": [3.84, 4.67], "mean_tensile_surface_stress_averaged_over_directions_N_per_m": 2.3, "outer_atoms_move_out_from_slab_middle_A": [{"La": -0.16, "Pd": 0.0, "Ga": 0.16}, {"Ga": 0.1}]}, "ground_state": {"method": "r²SCAN", "program": "dft", "energy_above_hull_meV_per_atom": 0, "magnetic_order": "none"}, "run_times": {"this_property": ["The learned potential PET-OMat, first guess at the structure, which DFT may not use (8 atoms): 7 s on 4 vCPUs (Intel Xeon).", "The learned potential PET-OMat, screening and relaxations of candidate slabs, 3 runs (at most 112 atoms): from 44 s (1 face) to 4.3 min (12 faces) on 16 vCPUs, summing to 5.9 min.", "r²SCAN relaxation in a fixed cell, 4 runs (cell with vacuum): from 20 s (24 atoms, 45 k-points, 5 steps) to 80 s (32 atoms, 45 k-points, 6 steps) on 16 vCPUs (AMD EPYC), summing to 3.6 min.", "r²SCAN single point, 6 runs: from 19 s (16 atoms, 819 k-points) to 68 s (32 atoms, 91 k-points, cell with vacuum) on 16 vCPUs (AMD EPYC), summing to 3.7 min.", "r²SCAN single point, 2 runs (8 atoms): 39 s (1,365 k-points) and 89 s (1,495 k-points) on 4 vCPUs (AMD EPYC).", "Together these used 3.7 vCPU-hours.", "These runs were for 4 cuts of its faces together."]}}